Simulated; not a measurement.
{"formula": "Cs2RbCuF6", "space_group": "Fm-3m", "property": "band gap", "method": {"name": "HSE06, without phonons or spin–orbit coupling", "program": "dft", "known_error": "In our tests on 44 magnetic insulators of 3d metals, HSE06 missed the measured gap, mostly an edge of absorption, by 0.7 eV on average, and was usually too wide."}, "notes": ["Whether the gap is direct is judged in the zone of the magnetic cell, which is twice as large as the crystal's primitive cell and folds its bands.", "Excitations within a partly filled d shell can absorb light far below this gap.", "The remaining notes are on the crystal's structure and ground state.", "r²SCAN can choose the wrong magnetic order, or give one to a crystal that really has none."], "values": {"band_gap_eV": 4.33, "gap_type": "direct", "least_direct_gap_eV": 4.33}, "structure": {"cell": {"a": 9.117}, "sites": [["Cs", "8c", 0.25, 0.25, 0.25], ["Rb", "4a", 0, 0, 0], ["Cu", "4b", 0.5, 0.5, 0.5], ["F", "24e", 0.2918, 0, 0]], "relaxed_in": "r²SCAN", "starting_structure": "a calculated one from the Materials Project"}, "ground_state": {"method": "r²SCAN", "program": "dft", "energy_above_hull_meV_per_atom": 0, "band_gap_eV": 2.33, "magnetic_order": "antiferromagnetic"}, "run_times": {"this_property": ["HSE06 single point with band energies (20 atoms, 25 k-points, bands at 4 k-points, spin-polarised): 70 s on 16 vCPUs (Intel Xeon)."]}}